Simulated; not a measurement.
{"formula": "Sn(SeO3)2", "space_group": "P2_1/c", "property": "Mössbauer parameters", "of": {"nucleus": "119Sn"}, "method": {"name": "r²SCAN", "program": "dft", "known_error": "In our tests its isomer shifts missed 27 measured ones by 0.12 mm/s on average, and its splittings were typically a quarter off, and too large for tin(II)."}, "notes": ["The parameters are for atoms at rest. The splitting has the sign of eQVzz, for the excited nucleus's tabulated quadrupole moment Q of −132 mb (Stone, IAEA, INDC(NDS)-0833, 2021).", "The isomer shift is against CaSnO₃ or SnO₂, from the density at the nucleus by a straight line that is fitted to measured shifts. How well it ranks similar crystals hasn't been tested.", "Spin–orbit coupling is left out, which can move the gradients at and beside Sn. In our tests it moved some heavy elements' by next to nothing, and Bi's in Bi₂Se₃ by over half.", "The remaining notes are on the crystal's structure and ground state.", "The gap in r²SCAN is typically 20 to 30% too narrow, by our tests."], "values": {"sites": {"Sn": {"isomer_shift_mm_per_s": -0.01, "quadrupole_splitting_mm_per_s": 0.28, "Vzz_1e21_V_per_m2": -3.18, "asymmetry": 0.59, "Vzz_axis": "at 16° to its shortest bond (to O)"}}}, "structure": {"cell": {"a": 4.809, "b": 8.595, "c": 7.032, "beta": 111.4}, "sites": [["Sn", "2a", 0, 0, 0], ["Se", "4e", 0.3615, 0.1506, 0.6878], ["O", "4e", 0.0825, 0.0642, 0.7429], ["O", "4e", 0.2779, 0.1571, 0.198], ["O", "4e", 0.3496, 0.6536, 0.5798]], "relaxed_in": "r²SCAN", "starting_structure": "a calculated one from the Materials Project"}, "ground_state": {"method": "r²SCAN", "program": "dft", "energy_above_hull_meV_per_atom": 0, "magnetic_order": "none"}, "notes_on_the_results": {"notes": ["By Löwdin's projections, Sn's valence shell holds 0.81 s and 1.45 p electrons, of which the p orbital along the axis of Vzz holds 0.48 electrons, and the two across it 0.48 each on average. These counts move charge from anions to cations, so they compare only between sites with like neighbours, and to about 0.03 electron. So small an imbalance says little about the gradient. In a few test crystals an s electron was worth about +3.6 mm/s of shift, and a p electron −0.4."]}, "run_times": {"this_property": ["r²SCAN single point with electric field gradients (18 atoms, 144 k-points): 6 s on 16 vCPUs (AMD EPYC).", "r²SCAN single point (18 atoms, 144 k-points): 7 s on 16 vCPUs (AMD EPYC).", "Together these used 3.5 vCPU-minutes."]}}